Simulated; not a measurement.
{"formula": "NiAgIn", "space_group": "Cmcm", "property": "orbital make-up of the electronic states", "method": {"name": "r²SCAN, with Löwdin's projections of the states", "program": "our DFT code", "known_error": "In our tests on 61 crystals, our DFT code and VASP agreed within 0.05 eV on a centre and 1 point on a share nine times in ten, but another choice of orbitals often changes a share by 10 to 60% of itself, and typically moves a centre by 0.1 eV, or by 0.3 for an early metal's d and 0.7 for a metal's p."}, "notes": ["Our DFT code projects the states on free atoms' orbitals, made orthogonal by Löwdin's method, and our own script averages over energy, so counts and shares are approximate.", "A shell's centre is the mean energy of the middle 80% of its filled states, over all its element's atoms, and its marks are the means around their 10% and 90% points. Its count includes its share of the bonds, so a formally empty shell has one too.", "Energies are from the Fermi level, and states are counted down to −12 eV, or −17 for In 5s and In 5p. A shell may have gaps between its marks, so its centre is a mean and needn't be a level. Weight in a distant band can pull a mark far out, and the centre too.", "Densities of states are of both spins, and are converged to about 5%, except beside narrow peaks and in dips. Those at the Fermi level are averaged over about 0.1 eV, so beside a steep edge they take in its tail.", "The rest of the states lies in shells that aren't named, such as most elements' outer s, or in no orbital, as between the atoms. Most metals' empty p shells aren't projected on, so their neighbours' counts and shares take in part of that weight.", "These states are calculated without spin–orbit coupling, which would split In 5p."], "values": {"filled_shells": {"Ni 3d": {"electrons_per_atom": 9.0, "centre_eV": -1.53, "lower_mark_eV": -2.8, "upper_mark_eV": -0.7}, "Ag 4d": {"electrons_per_atom": 9.8, "centre_eV": -5.09, "lower_mark_eV": -6.2, "upper_mark_eV": -3.7}, "In 5s": {"electrons_per_atom": 1.2, "centre_eV": -6.37, "lower_mark_eV": -9.1, "upper_mark_eV": -2.4}, "In 5p": {"electrons_per_atom": 2.5, "centre_eV": -3.7, "lower_mark_eV": -7.4, "upper_mark_eV": -0.8}}, "states_at_the_fermi_level_per_eV_per_atom": 0.46, "mean_states_per_eV_per_atom_in_ranges_from_the_fermi_level": {"−1.5 to 0 eV": 1.22, "−0.3 to 0 eV": 0.5, "0 to 0.3 eV": 0.41, "0 to 1.5 eV": 0.31}, "shares_at_the_fermi_level_percent": {"Ni 3d": 51, "In 5p": 26, "In 5s": 6, "Ag 4d": 3, "the rest": 14}, "states_at_the_fermi_level_per_eV_per_atom_of_its_element": {"Ni 3d": 0.7, "Ag 4d": 0.046, "In 5s": 0.088, "In 5p": 0.36}}, "structure": {"cell": {"a": 3.048, "b": 14.361, "c": 4.393}, "sites": [["Ni", "4c", 0, 0.0607, 0.25], ["Ag", "4c", 0, 0.7195, 0.25], ["In", "4c", 0, 0.4103, 0.25]], "relaxed_in": "r²SCAN", "starting_structure": "a calculated one from the Alexandria database"}, "ground_state": {"method": "r²SCAN", "program": "our DFT code", "energy_above_hull_meV_per_atom": 105, "magnetic_order": "none"}, "notes_on_the_results": {"notes": ["Within 1.5 eV of the Fermi level the density of states, per eV and atom and averaged over about 0.1 eV, is highest (2.65) at −1.05 eV. It stays above half of that from −2.18 to −0.88 eV, which reaches beyond those 1.5 eV. Within 1.5 eV of the Fermi level it is lowest (0.23) at the upper end of that range."]}, "run_times": {"this_property": ["Our DFT code, r²SCAN single point with density of states (6 atoms, 1,152 k-points, 7,260-point k-mesh for the density of states): 58 s on 16 vCPUs (Intel Xeon)."]}}